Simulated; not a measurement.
{"formula": "As2O3", "space_group": "P2_1/c", "property": "the gap and the moments in a hybrid functional", "method": {"name": "a hybrid functional, starting from the crystal as relaxed in r²SCAN+rVV10", "program": "dft", "settings": {"hybrid": "PBE0"}, "run_in": "PBE0", "as_run": ["The DFT code calculated the crystal as relaxed in r²SCAN+rVV10, with no atom moved, in PBE0, which has 25% exact exchange at every range, with the rest of exchange and correlation from PBE."], "in_general": "Bands and any moments are made self-consistent in the hybrid from the ground state's magnetic order, with atoms held and without spin–orbit coupling. The less a crystal screens, the more exact exchange it needs. In our tests against 125 nonmagnetic solids' measured gaps, HSE06 was mostly nearer where PBE0 gave under 5 eV, which averaged 0.5 too wide. PBE0 was nearer above. Beyond 6.5 eV both fell short. The DFT code gives the levels and the moments, and our own scripts find the band edges among them."}, "notes": ["The DFT code calculated the crystal as relaxed in r²SCAN+rVV10, with no atom moved, in PBE0, which has 25% exact exchange at every range, with the rest of exchange and correlation from PBE."], "structure": {"cell": {"a": 4.525, "b": 12.846, "c": 6.68, "beta": 127.92}, "sites": [["As", "4e", 0.1551, 0.1481, 0.1493], ["As", "4e", 0.2852, 0.099, 0.7412], ["O", "4e", -0.0005, 0.5998, 0.6564], ["O", "4e", 0.1408, 0.2177, 0.5678], ["O", "4e", 0.313, 0.6399, 0.4491]], "relaxed_in": "r²SCAN+rVV10", "starting_structure": "a measured one from the Crystallography Open Database"}, "values": {"band_gap_by_PBE0_in_eV": 5.75}, "notes_on_the_results": {"notes": ["Band gap (PBE0): 5.75 eV, indirect, from a point near k = (0.08, 0, 0.09) to a point near k = (0.37, 0, −0.62). The least direct gap is 5.96 eV, at a point near k = (0.37, 0, −0.62). r²SCAN+rVV10's own gap is 4.20 eV, and its least direct gap is 4.36 eV. Here k is in the reciprocal axes of the conventional cell."]}, "run_times": {"this_calculation": ["PBE0 single point with band energies (20 atoms, 16 k-points, bands at 9 k-points): 3.0 min on 16 vCPUs (Intel Xeon)."]}}